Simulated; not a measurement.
{"formula": "CsAgS", "space_group": "Cmcm", "property": "spin–orbit splittings at the band edges", "method": {"name": "r²SCAN with spin–orbit coupling", "program": "dft", "known_error": "In our tests on 11 semiconductors with no atom heavier than tellurium, r²SCAN's split-off energies were typically 5% under the measured ones (in Carrier and Wei, arXiv:cond-mat/0403409), while its gaps are usually too narrow, and its spin splittings have had only one test against measurement (Sakano et al., arXiv:1205.3005)."}, "notes": ["The bands, and so the gap, were made self-consistent with spin–orbit coupling, with no atom moved.", "The crystal has an inversion, which with time reversal keeps every level twofold, so no band's spins are split.", "Coordinates of k are in the reciprocal axes of the conventional cell.", "The remaining notes are on the crystal's structure and ground state.", "r²SCAN+rVV10 puts Cu's and Ag's filled d levels too high, so such a compound's gap is typically 0.6 to 1.1 eV too narrow, and can close."], "structure": {"cell": {"a": 6.958, "b": 8.646, "c": 6.395}, "sites": [["Cs", "4c", 0, 0.376, 0.25], ["Ag", "4a", 0, 0, 0], ["S", "4c", 0, 0.7987, 0.25]], "relaxed_in": "r²SCAN+rVV10", "starting_structure": "a calculated one from the Open Quantum Materials Database"}, "values": {"r²SCAN_gap_without_the_coupling_eV": 2.36, "r²SCAN_gap_with_the_coupling_eV": 2.36, "valence_top_at": "near k = (0.01, 0.97, 0)", "conduction_bottom_at": "near k = (0, 0.13, 0)", "valence_spin_splitting_meV": 0, "valence_spin_splitting_coefficient_α_eV_Å": 0, "conduction_spin_splitting_meV": 0, "conduction_spin_splitting_coefficient_α_eV_Å": 0}, "ground_state": {"method": "r²SCAN+rVV10", "program": "dft", "energy_above_hull_meV_per_atom": 0, "magnetic_order": "none"}, "notes_on_the_results": {"notes": ["Without the coupling, neither edge is a threefold level that lies clear of the other bands, so no split-off energy is given.", "The remaining notes are on the crystal's structure and ground state.", "An estimate puts this formula's other structure higher. It rests on a stored DFT result in the DFT code's r²SCAN, shifted by a fit to the scale of the DFT code's r²SCAN+rVV10. Only the shift depends on a structure that a learned potential relaxed."]}, "run_times": {"this_property": ["r²SCAN single point, 2 runs (6 atoms): 6 s (48 k-points) and 9 s (192 k-points) on 4 vCPUs (AMD EPYC).", "r²SCAN single point with band energies, 3 runs (6 atoms, 48 k-points): from 7 s (bands at 17 k-points) to 10 s (bands at 70 k-points) on 4 vCPUs (AMD EPYC), summing to 24 s.", "r²SCAN+SOC single point with band energies (6 atoms, 48 k-points, with a search for the band edges over many further k-points): 8 s on 16 vCPUs (AMD EPYC).", "Together these used 4.7 vCPU-minutes."]}}